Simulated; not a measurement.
{"formula": "K2Al2O3F2", "space_group": "C2/m", "property": "phonon spectrum", "method": {"name": "harmonic phonons by finite displacements in r²SCAN", "program": "Our DFT code for the forces and phonopy 4.13 for the interpolation, with our own scripts for the force constants and sums", "known_error": "In our tests of r²SCAN, 11 of 136 crystals with a measured structure had an imaginary mode, and in 7 crystals whose lowest mode was at 20i to 73i cm⁻¹, VASP's lay within 9 cm⁻¹ of it."}, "notes": ["The force constants are from frozen waves at 6 distinct wavevectors, on a superlattice that is at least 12 Å across.", "The LO–TO splitting is from Born charges and ε∞ found by perturbation theory in our DFT code with r²SCAN.", "The optical frequencies at Γ are without the shift of the longitudinal modes.", "The zone's boundary is listed only where a wave doubles the cell.", "The dispersion's lines are in the reciprocal axes of the conventional cell, and run from Γ up to the wave that doubles the primitive cell. A point with * is interpolated, which is least sure for the lowest branches, and can make a real mode imaginary. At ζ = 0 the longitudinal modes have their shift for that direction.", "A negative frequency is an imaginary one.", "Wavevectors q are in the reciprocal axes of the conventional cell.", "The remaining notes are on the crystal's structure and ground state.", "The gap in r²SCAN is typically 20 to 30% too narrow, by our tests."], "caution": "Some of these results are doubtful; see the notes after them.", "values": {"has_imaginary_modes": true, "most_imaginary_frequency_cm-1": -32, "most_imaginary_at": "q = (1, 0, 0)", "highest_frequency_cm-1": 1022, "optical_frequencies_at_gamma_cm-1": [31, 51, 80, 82, 85, 87, 91, 91, 94, 105, 107, 136, 139, 148, 148, 149, 163, 169, 169, 198, 204, 213, 235, 237, 259, 267, 280, 291, 308, 317, 334, 342, 362, 373, 405, 423, 512, 552, 560, 631, 646, 650, 664, 676, 684, 926, 926, 927, 953, 975, 984], "highest_longitudinal_frequency_at_gamma_cm-1": 1022, "frequencies_at_zone_boundary_cm-1": {"q = (1, 0, 0)": [-32, 46, 48, 64, 71, 74, 80, 82, 87, 94, 96, 105, 107, 121, 128, 141, 143, 150, 159, 168, 170, 187, 197, 209, 211, 214, 224, 259, 273, 286, 287, 317, 318, 334, 352, 356, 382, 432, 466, 475, 486, 620, 622, 650, 660, 662, 667, 702, 914, 927, 955, 958, 986, 1009], "q = (0, 0, 1/2)": [22, 28, 53, 58, 76, 76, 83, 84, 87, 96, 99, 105, 114, 116, 125, 127, 140, 155, 161, 162, 166, 173, 184, 209, 214, 231, 237, 250, 263, 282, 290, 306, 312, 332, 351, 362, 377, 421, 432, 511, 547, 592, 629, 653, 659, 672, 677, 703, 925, 926, 928, 950, 973, 1008], "q = (1, 0, 1/2)": [33, 37, 58, 59, 71, 77, 84, 86, 88, 92, 95, 106, 108, 109, 128, 130, 146, 159, 162, 164, 166, 175, 202, 205, 211, 213, 231, 238, 274, 284, 286, 318, 322, 336, 354, 359, 390, 441, 452, 466, 467, 622, 632, 652, 663, 668, 688, 703, 917, 928, 948, 961, 970, 996], "q = (1/2, 1/2, 0)": [45, 57, 59, 68, 74, 80, 82, 94, 94, 96, 102, 104, 120, 120, 135, 143, 146, 157, 158, 171, 179, 179, 183, 186, 202, 205, 213, 217, 258, 290, 314, 328, 334, 350, 358, 362, 379, 405, 427, 488, 568, 583, 639, 646, 650, 667, 669, 678, 925, 927, 951, 980, 984, 990], "q = (1/2, 1/2, 1/2)": [52, 57, 67, 69, 77, 80, 82, 82, 89, 94, 100, 103, 124, 131, 136, 140, 147, 150, 162, 168, 174, 178, 184, 191, 194, 202, 204, 223, 252, 284, 308, 323, 336, 349, 361, 364, 393, 399, 438, 472, 564, 577, 645, 660, 661, 671, 675, 678, 926, 927, 945, 963, 979, 988]}, "dispersion_cm-1": {"(ζ, 0, 0)": {"ζ = 0": [0, 0, 0, 32, 55, 80, 82, 85, 87, 91, 94, 100, 105, 136, 138, 139, 148, 148, 151, 169, 169, 170, 198, 204, 213, 235, 237, 260, 267, 280, 291, 308, 317, 334, 355, 362, 395, 423, 430, 512, 552, 560, 631, 646, 650, 664, 676, 684, 925, 926, 953, 975, 978, 1013], "ζ = 1/2*": [19, 37, 48, 57, 71, 72, 83, 84, 89, 93, 101, 108, 123, 132, 132, 144, 152, 153, 156, 165, 174, 186, 187, 197, 201, 218, 219, 248, 260, 278, 288, 323, 328, 350, 352, 361, 379, 425, 444, 482, 530, 588, 637, 642, 657, 659, 677, 692, 919, 927, 953, 968, 982, 1012], "ζ = 1": [-32, 46, 48, 64, 71, 74, 80, 82, 87, 94, 96, 105, 107, 121, 128, 141, 143, 150, 159, 168, 170, 187, 197, 209, 211, 214, 224, 259, 273, 286, 287, 317, 318, 334, 352, 356, 382, 432, 466, 475, 486, 620, 622, 650, 660, 662, 667, 702, 914, 927, 955, 958, 986, 1009]}, "(0, ζ, 0)": {"ζ = 0": [0, 0, 0, 31, 51, 80, 83, 85, 87, 91, 94, 105, 107, 109, 139, 148, 148, 149, 154, 163, 169, 186, 198, 204, 213, 235, 237, 259, 268, 280, 291, 310, 317, 334, 342, 373, 392, 405, 423, 512, 560, 578, 631, 646, 659, 664, 676, 684, 926, 927, 953, 971, 984, 988], "ζ = 1/2*": [27, 38, 55, 58, 69, 79, 84, 89, 93, 99, 101, 106, 109, 115, 129, 134, 144, 154, 155, 159, 169, 175, 196, 200, 208, 212, 217, 252, 277, 290, 298, 317, 332, 343, 344, 366, 389, 407, 427, 489, 554, 601, 629, 648, 654, 660, 669, 688, 923, 928, 960, 970, 980, 992], "ζ = 1": [-32, 46, 48, 64, 71, 74, 80, 82, 87, 94, 96, 105, 107, 121, 128, 141, 143, 150, 159, 168, 170, 187, 197, 209, 211, 214, 224, 259, 273, 286, 287, 317, 318, 334, 352, 356, 382, 432, 466, 475, 486, 620, 622, 650, 660, 662, 667, 702, 914, 927, 955, 958, 986, 1009]}, "(0, 0, ζ)": {"ζ = 0": [0, 0, 0, 31, 51, 80, 82, 85, 87, 91, 93, 94, 105, 108, 136, 139, 148, 148, 156, 169, 169, 187, 198, 213, 217, 235, 237, 262, 267, 280, 291, 308, 317, 334, 343, 362, 375, 415, 423, 512, 552, 598, 631, 646, 650, 676, 684, 691, 925, 926, 928, 953, 975, 1012], "ζ = 1/4*": [24, 28, 52, 55, 65, 66, 75, 84, 85, 90, 94, 96, 109, 114, 126, 139, 140, 154, 159, 169, 176, 183, 191, 202, 216, 233, 237, 256, 265, 282, 291, 307, 315, 333, 347, 362, 376, 418, 428, 512, 550, 595, 630, 649, 655, 674, 680, 697, 925, 926, 928, 952, 974, 1010], "ζ = 1/2": [22, 28, 53, 58, 76, 76, 83, 84, 87, 96, 99, 105, 114, 116, 125, 127, 140, 155, 161, 162, 166, 173, 184, 209, 214, 231, 237, 250, 263, 282, 290, 306, 312, 332, 351, 362, 377, 421, 432, 511, 547, 592, 629, 653, 659, 672, 677, 703, 925, 926, 928, 950, 973, 1008]}}, "density_of_states": {"bin_width_cm-1": 100, "percent_of_modes": [19, 24, 13, 12, 5, 3, 12, 0, 0, 10, 1], "percent_imaginary": 0.1}, "mean_frequency_cm-1": null, "zero_point_energy_meV_per_atom": null, "vibrational_entropy_J_per_K_mol_atoms": null, "isochoric_heat_capacity_J_per_K_mol_atoms": null}, "structure": {"cell": {"a": 11.251, "b": 8.147, "c": 6.087, "beta": 91.72}, "sites": [["K", "4i", 0.1002, 0, 0.7421], ["K", "4i", 0.3387, 0, 0.3311], ["Al", "8j", 0.1257, 0.2982, 0.1468], ["O", "4e", 0.25, 0.25, 0], ["O", "4g", 0, 0.2363, 0], ["O", "4i", 0.3762, 0, 0.7646], ["F", "8j", 0.1318, 0.1834, 0.388]], "relaxed_in": "r²SCAN", "starting_structure": "a calculated one from the Materials Project"}, "ground_state": {"method": "r²SCAN", "program": "our DFT code", "energy_above_hull_meV_per_atom": 23, "magnetic_order": "none"}, "notes_on_the_results": {"notes": ["There are imaginary modes at 1 of the 6 wavevectors that were calculated. The lowest calculated mode is 32i cm⁻¹ at the zone-boundary point q = (1, 0, 0). It has 51% of its kinetic energy on F, 29% on O and 12% on K. F moves furthest. So the crystal would distort at 0 K, unless zero-point motion prevents it. Heat can make such a structure stable, which harmonic phonons can't show.", "The sums over the modes don't count as values, since they need every mode to be real. With every imaginary mode taken as a real one of the same size, the sums over the zone give a mean frequency of 347 cm⁻¹, a zero-point energy of 64.6 meV per atom, and at 298 K an entropy of 24.8 and a heat capacity of 19.2 J/(K·mol of atoms). The lowest gap in the spectrum runs from 703 to 914 cm⁻¹."]}, "run_times": {"this_property": ["Our DFT code, r²SCAN single point, 35 runs (18 atoms, 48 k-points): 15 to 29 s each on 4 vCPUs, summing to 12 min.", "Our DFT code, r²SCAN single point, 103 runs (36 atoms, 24 k-points): 9 to 16 s each on 16 vCPUs, summing to 21 min.", "Our DFT code, r²SCAN DFPT permittivity and Born charges with their ground state (18 atoms, 32 k-points, further k-points of its own for the field's response): 12 s on 16 vCPUs (AMD EPYC).", "phonopy, phonon spectrum and thermal properties from given force constants (18 atoms): 11 s on 4 vCPUs (Intel Xeon).", "phonopy, phonon density of states from given force constants (18 atoms): 4 s on 4 vCPUs (Intel Xeon).", "phonopy, phonon dispersion from given force constants (18 atoms): 1 s on 4 vCPUs (Intel Xeon).", "Together these used 6.5 vCPU-hours."]}}